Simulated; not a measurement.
{"formula": "CoAl2Br8", "space_group": "C2/m", "property": "Bader charges", "method": {"name": "r²SCAN+U+rVV10 (U = 2.3 eV on Co), with Bader's analysis of the density", "program": "our DFT code", "known_error": "In our tests on over 100 crystals, our DFT code's and VASP's mean charges of an element differed by 0.01 e in the median, and by about 0.3 e at most, in perchlorates, where our DFT code's match a calculation with all the electrons."}, "notes": ["Sites are numbered by element in the order of the structure's list, and are given only where an element's atoms differ by 0.05 e or more.", "A Bader charge is not an oxidation state: in a salt it's usually smaller, and in an alloy it also counts how the atoms share the space.", "Our own script averages the atoms' charges, and gives any maximum of the density on a bond between two like atoms of a non-metal or metalloid to those atoms.", "The remaining notes are on the crystal's structure and ground state.", "In our tests on five chlorides and bromides, the gap in r²SCAN with a U was up to 1.5 eV too narrow.", "r²SCAN+U+rVV10 can choose the wrong magnetic order, or give one to a crystal that really has none."], "caution": "The crystal's structure or ground state is in some doubt; see the notes after the results.", "values": {"mean_charges_e": {"Co": 1.14, "Al": 2.36, "Br": -0.73}, "charges_of_unlike_sites_e": {"Br1": -0.74, "Br2": -0.77, "Br3": -0.71}, "mean_basin_volumes_Å3": {"Co": 11.7, "Al": 5.3, "Br": 38.0}}, "structure": {"cell": {"a": 13.209, "b": 8.002, "c": 6.227, "beta": 92.47}, "sites": [["Co", "2a", 0, 0, 0], ["Al", "4i", 0.1748, 0, 0.623], ["Br", "4i", 0.1699, 0, 0.2492], ["Br", "4i", 0.3402, 0, 0.7312], ["Br", "8j", 0.0837, 0.2228, 0.7628]], "relaxed_in": "r²SCAN+U+rVV10 (U = 2.3 eV on Co)", "starting_structure": "a calculated one from the Alexandria database"}, "ground_state": {"method": "r²SCAN+U+rVV10", "program": "our DFT code", "energy_above_hull_meV_per_atom": 8, "magnetic_order": "antiferromagnetic"}, "notes_on_the_results": {"notes": ["The remaining notes are on the crystal's structure and ground state.", "The crystal's relaxation moved far from the starting structure."]}, "run_times": {"this_property": ["Our DFT code, r²SCAN+U+rVV10 single point with Bader charges (22 atoms, 72 k-points, spin-polarised): 46 s on 16 vCPUs (AMD EPYC)."]}}